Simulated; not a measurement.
{"formula": "Zr2NbC3", "space_group": "Pnma", "property": "orbital make-up of the electronic states", "method": {"name": "r²SCAN, with Löwdin's projections of the states", "program": "our DFT code", "known_error": "In our tests on 61 crystals, our DFT code and VASP agreed within 0.05 eV on a centre and 1 point on a share nine times in ten, but another choice of orbitals often changes a share by 10 to 60% of itself, and typically moves a centre by 0.1 eV, or by 0.3 for an early metal's d and 0.7 for a metal's p."}, "notes": ["Our DFT code projects the states on free atoms' orbitals, made orthogonal by Löwdin's method, and our own script averages over energy, so counts and shares are approximate.", "A shell's centre is the mean energy of the middle 80% of its filled states, over all its element's atoms, and its marks are the means around their 10% and 90% points. Its count includes its share of the bonds, so a formally empty shell has one too.", "Energies are from the Fermi level, and states are counted down to −17 eV. A shell may have gaps between its marks, so its centre is a mean and needn't be a level. Weight in a distant band can pull a mark far out, and the centre too.", "Densities of states are of both spins, and are converged to about 5%, except beside narrow peaks and in dips. Those at the Fermi level are averaged over about 0.1 eV, so beside a steep edge they take in its tail.", "The rest of the states lies in shells that aren't named, such as most elements' outer s, or in no orbital, as between the atoms. Most metals' empty p shells aren't projected on, so their neighbours' counts and shares take in part of that weight."], "structure": {"cell": {"a": 6.544, "b": 4.632, "c": 9.813}, "sites": [["Zr", "4c", 0.1239, 0.25, 0.2492], ["Zr", "4c", 0.1269, 0.25, 0.9167], ["Nb", "4c", 0.1245, 0.25, 0.5836], ["C", "4c", 0.3688, 0.25, 0.4196], ["C", "4c", 0.3754, 0.25, 0.7502], ["C", "4c", 0.3801, 0.25, 0.0805]], "relaxed_in": "r²SCAN", "starting_structure": "a calculated one from the Alexandria database"}, "values": {"filled_shells": {"Zr 4d": {"electrons_per_atom": 2.8, "centre_eV": null, "lower_mark_eV": null, "upper_mark_eV": -1.7}, "Nb 4d": {"electrons_per_atom": 3.8, "centre_eV": null, "lower_mark_eV": null, "upper_mark_eV": -1.7}, "C 2p": {"electrons_per_atom": 3.3, "centre_eV": -3.45, "lower_mark_eV": -5.1, "upper_mark_eV": -1.6}}, "states_at_the_fermi_level_per_eV_per_atom": 0.25, "mean_states_per_eV_per_atom_in_ranges_from_the_fermi_level": {"−1.5 to 0 eV": 0.18, "−0.3 to 0 eV": 0.23, "0 to 0.3 eV": 0.27, "0 to 1.5 eV": 0.34}, "shares_at_the_fermi_level_percent": {"C 2p": 36, "Nb 4d": 31, "Zr 4d": 29, "the rest": 4}, "states_at_the_fermi_level_per_eV_per_atom_of_its_element": {"Zr 4d": 0.22, "Nb 4d": 0.47, "C 2p": 0.18}}, "ground_state": {"method": "r²SCAN", "program": "our DFT code", "energy_above_hull_meV_per_atom": 14, "magnetic_order": "none"}, "notes_on_the_results": {"notes": ["Part of Zr 4d lies far down, among the s bands, which pull its lower mark down to −10.2 eV, and can pull its centre too, which comes out at −4.03 eV, so neither is given as a value.", "Part of Nb 4d lies far down, among the s bands, which pull its lower mark down to −9.2 eV, and can pull its centre too, which comes out at −4.02 eV, so neither is given as a value.", "Within 1.5 eV of the Fermi level the density of states, per eV and atom and averaged over about 0.1 eV, is highest (0.43) at +1.35 eV. Within 1.5 eV of the Fermi level it is lowest (0.13) at −1.05 eV."]}, "run_times": {"this_property": ["Our DFT code, r²SCAN single point with density of states (24 atoms, 192 k-points, 980-point k-mesh for the density of states): 64 s on 16 vCPUs (AMD EPYC)."]}}